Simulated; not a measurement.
{"formula": "Ba5Nb4O15", "space_group": "P-3m1", "property": "vacancy", "of": {"defect": "O vacancy", "site": ["O", "6i", 0.1634, 0.8366, 0.3871], "charge": 0}, "method": {"name": "r²SCAN supercell, relaxed in a fixed cell", "program": "dft", "known_error": "In 25 pure metals the vacancy's energy was 0.3 eV from the measured one on average and up to 1.1 eV off, and O's in twelve oxides 0.8 eV and up to 1.9; no alloy or metallic compound was checked, and of magnetic compounds only two oxides, whose O vacancies were 0.3 and 0.9 eV too high."}, "notes": ["It is in a supercell of 72 atoms that repeats every 10.1 Å.", "In the compound the chemical potential of O is at most its element's, and wherever it is lower, the vacancy costs less by as much.", "Only the neutral defect was calculated, though in a crystal with a gap a charged one may cost less.", "An element's sites are numbered in the order in which the structure lists them.", "The remaining notes are on the crystal's structure and ground state.", "In a wide-gap oxide of Ti, V, Nb, Ta, Mo or W, the gap in r²SCAN is typically 0 to 15% below the measured edge of absorption, by our tests."], "values": {"formation_energy_with_its_atom_put_in_its_element_eV": 5.71, "the_same_with_no_atom_moved_eV": 6.44, "element_as": "O₂ molecules", "change_of_net_moment_muB": 0.0}, "structure": {"cell": {"a": 5.811, "c": 11.821}, "sites": [["Ba", "1a", 0, 0, 0], ["Ba", "2d", "1/3", "2/3", 0.2083], ["Ba", "2d", "1/3", "2/3", 0.5708], ["Nb", "2c", 0, 0, 0.317], ["Nb", "2d", "1/3", "2/3", 0.8948], ["O", "3e", 0.5, 0, 0], ["O", "6i", 0.1634, 0.8366, 0.3871], ["O", "6i", 0.1696, 0.8304, 0.8082]], "relaxed_in": "r²SCAN", "starting_structure": "a measured one from the Crystallography Open Database"}, "ground_state": {"method": "r²SCAN", "program": "dft", "energy_above_hull_meV_per_atom": 0, "magnetic_order": "none"}, "notes_on_the_results": {"notes": ["Of the sites that DFT relaxed, the cheapest is O2.", "Relaxing moves the nearest atom, Nb, by 0.23 Å outwards.", "The crystal's gap in r²SCAN is 3.21 eV, and the vacancy leaves 1.0 electrons in it, about 2.7 eV above the valence band, and 1.0 electrons in levels about 0.1 eV under the conduction band. In so small a cell, the vacancy's energy can lie 0.5 eV from a lone one's.", "A learned potential (PET-OMat) gave DFT its first guesses, and found no other low minimum by pushing the atoms around this vacancy. Also relaxed: O1, 0.61 eV higher (its largest move is O's 0.09 Å and its highest filled level lies about 2.8 eV above the valence band); O3, 0.72 eV higher (its largest move is O's 0.17 Å and its highest filled level lies about 2.9 eV above the valence band)."]}, "run_times": {"this_property": ["The learned potential PET-OMat, relaxations of a supercell with a vacancy (71 atoms, 3 defect positions): 48 s on 16 vCPUs (Intel Xeon).", "r²SCAN relaxation in a fixed cell, 5 runs (2×2×2 k-mesh): from 3.1 min (71 atoms, 11 steps) to 4.5 min (71 atoms, 10 steps) on 16 vCPUs, summing to 19 min.", "r²SCAN single point, 11 runs (71 atoms): from 15 s (2×2×2 k-mesh) to 2.9 min (3×3×3 k-mesh, spin-polarised) on 16 vCPUs (AMD EPYC), summing to 12 min.", "r²SCAN single point, 2 runs (24 atoms): 12 s (24 k-points) and 22 s (81 k-points) on 4 vCPUs (AMD EPYC).", "Together these used 8.5 vCPU-hours.", "Its runs, timed or not, include those on the perfect crystal, but not any shared ones behind its element's energy."]}}